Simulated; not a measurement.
{"formula": "SrAgO2", "space_group": "C2/m", "property": "band gap", "method": {"name": "HSE06, without phonons or spin–orbit coupling, but for the values that name the coupling", "program": "dft", "known_error": "In our one test on a compound with trivalent Cu, Ag or Au, the mixed-valent AgO, HSE06's gap was a few tenths of an eV narrower than the measured one, though it often overstates other metals' gaps between d levels."}, "notes": ["HSE06's band edges were sought on its k-mesh, at points where the ground state's bands lie at or near their edges, and where its own levels pointed to a narrower gap. So a place that symmetry doesn't fix is usually taken from those bands, and is only rough.", "Coordinates of k are in the reciprocal axes of the conventional cell."], "structure": {"cell": {"a": 7.23, "b": 9.511, "c": 3.586, "beta": 90.76}, "sites": [["Ag", "2a", 0, 0, 0], ["Ag", "2b", 0, 0.5, 0], ["Sr", "4f", 0.25, 0.25, 0.5], ["O", "4g", 0, 0.2168, 0], ["O", "4i", 0.2488, 0, 0.2821]], "relaxed_in": "r²SCAN", "starting_structure": "a calculated one from the Materials Project"}, "values": {"band_gap_eV": 1.56, "gap_type": "indirect", "valence_top_at": "near k = (0.08, 0.63, −0.45)", "conduction_bottom_at": "zone-boundary point k = (0.5, 0.5, −0.5)", "least_direct_gap_eV": 1.65, "least_direct_gap_at": "near k = (0.27, 0.58, −0.38)", "band_gap_with_spin_orbit_eV": 1.56}, "ground_state": {"method": "r²SCAN", "program": "dft", "energy_above_hull_meV_per_atom": 14, "band_gap_eV": 0.83, "magnetic_order": "none"}, "notes_on_the_results": {"notes": ["Spin–orbit coupling doesn't change the gap in r²SCAN on this structure, and so is taken not to change HSE06's.", "In hindsight, the test on AgO probably shows no error of HSE06's.", "The remaining notes are on the crystal's structure and ground state.", "The crystal lies 14 meV per atom above another structure of this formula, one built by analogy with a form of CaAgO₂, in space group P4/mmm."]}, "run_times": {"this_property": ["HSE06 single point with band energies (8 atoms, 128 k-points, bands at 5 k-points): 31 s on 16 vCPUs (Intel Xeon).", "r²SCAN+SOC single point with band energies (8 atoms, 120 k-points, with a search for the band edges over many further k-points): 17 s on 16 vCPUs (Intel Xeon).", "Together these used 13 vCPU-minutes.", "Of these, the runs added for a study of the band edges with spin–orbit coupling (methods run: r²SCAN+SOC) used 4.5 vCPU-minutes.", "A calculation may also rest on runs that weren't added for it."]}}